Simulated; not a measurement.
{"material": "amorphous Si₅₈Al₃₂B₁₀ oxide", "nominal_atomic_percent": {"Al": 11.47, "B": 3.58, "O": 64.16, "Si": 20.79}, "how_its_cells_were_made": "The learned potential PET-MAD-S 1.6 cooled 6 melts of about 101 atoms (starting temperature 4300 to 4500 K) at 120 K/ps, with its pressure corrected to DFT's, to 45% of their starting temperature, and then to 300 K in a few ps. VASP, in r²SCAN+rVV10 without spin, then relaxed each glass's atoms and volume at 0 K. Springs kept the hot anions from pairing. So fast a quench leaves more disorder than a real glass has, and the composition may really crystallise or unmix.", "cell": "Number 5 of 6. One cell's values scatter about the glass's.", "atoms_in_the_cell": {"Al": 12, "B": 4, "O": 66, "Si": 21}, "structure": {"method": "A learned potential's quench, last relaxed in r²SCAN+rVV10 by our DFT code.", "cubic_cell_side_angstrom": 11.241, "positions_angstrom": {"Al": [[9.35, 0.01, 10.13], [8.72, 0.39, 1.46], [7.69, 0.05, 7.5], [1.41, 4.28, 7.42], [4.76, 8.74, 6.32], [1.23, 4.58, 0.96], [10.63, 4.96, 4.98], [9.34, 2.44, 8.26], [0.01, 6.68, 7.35], [3.75, 1.72, 3.7], [10.04, 10.73, 5.35], [0.04, 7.15, 0.37]], "B": [[7.03, 9.11, 9.32], [7.31, 8.44, 3.05], [2.98, 7.87, 4.16], [6.47, 10.92, 10.77]], "O": [[1.59, 10.6, 3.97], [4.37, 7.07, 6.7], [0.05, 5.33, 10.96], [9.78, 3.45, 4.69], [0.71, 8.24, 8.1], [7.57, 9.73, 8.25], [9.98, 1.06, 0.21], [6.14, 7.77, 2.94], [10.97, 7.95, 2.14], [5.9, 5.48, 4.23], [0.53, 0.64, 1.93], [1.65, 7.76, 3.93], [11.07, 1.03, 4.71], [6.0, 3.67, 6.12], [8.76, 0.83, 8.72], [10.16, 3.21, 9.59], [3.1, 0.86, 8.57], [0.34, 3.11, 1.12], [6.52, 0.79, 4.3], [10.33, 6.26, 6.02], [10.39, 10.01, 9.55], [1.3, 6.3, 1.53], [8.02, 3.38, 7.74], [3.3, 2.95, 9.97], [10.47, 10.01, 6.86], [3.4, 4.78, 8.05], [2.9, 4.27, 1.07], [8.52, 7.88, 2.82], [6.11, 9.5, 5.6], [2.32, 9.84, 9.22], [4.33, 1.14, 2.16], [0.63, 3.73, 5.88], [7.41, 7.82, 9.67], [5.55, 3.32, 8.63], [1.39, 2.79, 8.28], [9.01, 5.59, 9.55], [10.18, 9.6, 4.08], [3.83, 6.97, 3.67], [9.45, 10.06, 1.56], [3.86, 0.37, 4.85], [2.01, 2.0, 3.66], [3.41, 8.96, 4.98], [5.53, 0.61, 11.09], [0.04, 5.6, 3.55], [7.83, 11.1, 11.1], [4.36, 9.83, 7.59], [8.28, 10.92, 5.76], [1.26, 1.34, 10.57], [1.22, 8.02, 10.74], [7.31, 9.79, 3.36], [8.91, 1.13, 3.08], [10.22, 1.85, 6.87], [6.13, 9.78, 10.12], [5.07, 5.68, 1.71], [6.98, 1.42, 1.76], [0.13, 5.23, 8.41], [9.72, 7.6, 11.0], [2.12, 10.6, 6.61], [4.5, 3.23, 4.03], [5.34, 3.19, 0.79], [1.78, 6.06, 6.82], [7.14, 3.25, 3.74], [6.49, 1.26, 7.26], [2.95, 7.23, 8.9], [4.62, 5.08, 10.43], [9.68, 7.75, 8.29]], "Si": [[9.75, 8.98, 2.67], [1.0, 0.8, 3.46], [10.41, 4.77, 9.69], [2.74, 10.54, 5.11], [3.22, 6.38, 7.56], [0.27, 1.6, 0.62], [7.44, 1.73, 3.34], [1.86, 8.33, 9.35], [4.28, 4.02, 9.27], [6.54, 2.87, 7.41], [4.43, 4.55, 0.74], [10.75, 2.5, 5.54], [5.43, 1.62, 1.13], [8.9, 7.2, 9.69], [5.85, 3.88, 4.55], [3.03, 10.61, 7.99], [6.96, 10.54, 4.76], [10.52, 9.19, 8.2], [2.2, 1.94, 9.36], [5.27, 6.43, 3.11], [0.72, 6.87, 2.94]]}}, "density": {"method": "The volume that VASP's r²SCAN+rVV10 gave after the learned potential's quench.", "known_error": "It was 4% from the measured density (root mean square) in 45 oxide glasses and dense films.", "g_per_cm3": 2.35}, "thermal_conductivity": {"method": "Calculated by the harmonic theory of Allen and Feldman, in r²SCAN+rVV10 without spin, by our plane-wave PAW DFT code. That relaxed the cell's atoms again at its volume, to 0.003 eV/Å, and found its force constants by perturbation theory, at 500 eV and Γ. They were interpolated to 4×4×4 wavevectors, with the long-ranged forces of the Born charges. A mode's diffusivity sums its couplings to the others by the heat flux, and we gave that sum's delta function a Gaussian's standard deviation of 1.5 meV, which is four spacings of the lower half of the modes. The modes have Bose–Einstein statistics, and the structure is frozen at every temperature. Anharmonicity, the long free paths of sound waves, any electrons' heat and a film's interfaces are left out.", "known_error": "It usually reads low, and it failed its check on films. For about 55 bulk oxide glasses at room temperature, it gave a median 0.8 of the measured value, and 0.65 to 1.1 for eight in ten. About a quarter of those were measured as diffusivities, which we multiplied by our own heat capacities. For 19 oxide and nitride films the median was 0.8 too, but that range was 0.5 to 1.6, and it predicted the changes between one laboratory's films no better than assuming none. In–Zn and In–Ga–Zn oxides read 0.45 to 0.75, and no oxide of Hf or Zr could be checked. Other temperatures are nearly unchecked, and the cold values can be much lower still, as Si₃N₄'s was at 100 K.", "at_300_k_w_per_m_k": 0.881, "along_x_y_and_z_at_300_k_w_per_m_k": [0.711, 1.02, 0.911], "by_temperature_w_per_m_k": {"100 K": 0.414, "150 K": 0.592, "200 K": 0.719, "250 K": 0.812, "300 K": 0.881, "400 K": 0.976, "500 K": 1.03, "600 K": 1.07}}, "dielectric_response": {"method": "Perturbation theory in r²SCAN+rVV10 by our DFT code, on a shifted 2×2×2 mesh, with the ions' part from the harmonic modes at Γ. One soft mode can dominate that part in a cell.", "known_error": "These weren't themselves checked against measurements. In 356 oxide cells both constants were a median 2% above those of a method in VASP, whose static constant erred by about 25% against measured oxides. That one was 1.6 to 1.8 times too high for five of nine films with much La or Zr, and only 0.4 to 0.6 of the four highest measured constants, those of Nb₂O₅, SrTa₂O₆, LaLuO₃ and a bismuth borate.", "electronic_dielectric_constant": 2.27, "static_dielectric_constant": 4.55, "mean_born_charges_e": {"Al": 2.69, "B": 2.21, "O": -1.62, "Si": 3.14}}, "run_times": ["r²SCAN+rVV10 relaxation, perturbation theory with a field and Allen–Feldman sums in our DFT code (103 atoms): 483 s on 16 vCPUs (AMD EPYC)."]}